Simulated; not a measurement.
{"series": "Atoms on a site of Se, beside a vacancy on a site of Se in the same plane of atoms, in monolayer GeSe", "what_changes": "what is put in", "about": "These values are gathered from the members' own records, and the series may have further members that aren't given here. A pair of members is compared in the methods that have both. The methods disagree on it if two put it in opposite orders, each by more than any stated margin, and it's otherwise too close to tell if one is within that margin. Signs are counted likewise. A percentage is null where the mean size is within the margin. Agreement between methods doesn't show that they're right.", "quantities": [{"quantity": "the neutral defect's formation energy, with every element from its own phase, in eV", "methods_and_checks": ["Plane-wave DFT, of single defects or pairs in free-standing monolayers, in cells of 72 to 252 sites at Γ, with no spin–orbit coupling. Each charge's lowest shape and spin was searched for, and charged cells are corrected to a lone defect. HSE06, r²SCAN+rVV10 and rev-vdW-DF2 are relaxed on their own lattices. The screened hybrid, whose exact exchange follows the sheet's screening, is a single point on HSE06's structure. X_Y is X on a site of Y, v a vacancy, ad an adatom and i an interstitial. The levels missed their lab check, by about 15% of the gap against 12 that were measured on substrates, and ordered those no better than chance. HSE06's type of doping was right in 24 of 26 cases. No formation energy was checked against a measurement."], "members": [{"member": "v_Se–v_Se", "note": "At the charge 0 the same atoms were 0.3 eV lower as another defect, in HSE06, which isn't counted.", "HSE06": 3.28, "r²SCAN+rVV10": 3.34, "rev-vdW-DF2": 3.4}, {"member": "Ge_Se–v_Se", "note": "At the charge 0 the same atoms were 0.2 eV lower as another defect, in HSE06, which isn't counted. The defect bends or strains the whole cell, so its energies depend on the cell's size, and a substrate would change them.", "HSE06": 3.56, "r²SCAN+rVV10": 3.47, "rev-vdW-DF2": 3.55}], "agreement": {"margin": 0.1, "all methods": {"on_each_member's_sign": {"agree": 2, "disagree": 0}, "on_each_pair's_order": {"agree": 1, "disagree": 0}}, "r²SCAN+rVV10 against HSE06": {"on_each_member's_sign": {"agree": 2, "disagree": 0}, "on_each_pair's_order": {"agree": 1, "disagree": 0}, "mean_difference": -0.015, "mean_absolute_difference_as_percent_of_the_mean_size": 2.2, "mean_absolute_difference_in_changes_between_members_as_percent_of_their_mean_size": 53.6}, "rev-vdW-DF2 against HSE06": {"on_each_member's_sign": {"agree": 2, "disagree": 0}, "on_each_pair's_order": {"agree": 1, "disagree": 0}, "mean_difference": 0.055, "mean_absolute_difference_as_percent_of_the_mean_size": 1.9, "mean_absolute_difference_in_changes_between_members_as_percent_of_their_mean_size": 46.4}}}, {"quantity": "the (+1/0) level, in eV above the middle of each method's own gap", "methods_and_checks": ["Plane-wave DFT, of single defects or pairs in free-standing monolayers, in cells of 72 to 252 sites at Γ, with no spin–orbit coupling. Each charge's lowest shape and spin was searched for, and charged cells are corrected to a lone defect. HSE06, r²SCAN+rVV10 and rev-vdW-DF2 are relaxed on their own lattices. The screened hybrid, whose exact exchange follows the sheet's screening, is a single point on HSE06's structure. X_Y is X on a site of Y, v a vacancy, ad an adatom and i an interstitial. The levels missed their lab check, by about 15% of the gap against 12 that were measured on substrates, and ordered those no better than chance. HSE06's type of doping was right in 24 of 26 cases. No formation energy was checked against a measurement."], "members": [{"member": "v_Se–v_Se", "note": "HSE06's gap is 1.91 eV. At the charge 0 the same atoms were 0.3 eV lower as another defect, in HSE06, which isn't counted.", "HSE06": -0.84, "screened hybrid": -0.85, "r²SCAN+rVV10": -0.79, "rev-vdW-DF2": -0.77}, {"member": "Ge_Se–v_Se", "note": "HSE06's gap is 1.91 eV. At the charge +1, r²SCAN+rVV10 has another shape or spin than HSE06, and rev-vdW-DF2 starts from that. At the charge 0 the same atoms were 0.2 eV lower as another defect, in HSE06, which isn't counted.", "HSE06": -0.82, "screened hybrid": -0.85, "r²SCAN+rVV10": -0.87, "rev-vdW-DF2": -0.67}], "agreement": {"margin": 0.1, "all methods": {"on_each_member's_sign": {"agree": 2, "disagree": 0}, "on_each_pair's_order": {"agree": 0, "disagree": 0, "too_close_to_tell": 1}}, "screened hybrid against HSE06": {"on_each_member's_sign": {"agree": 2, "disagree": 0}, "on_each_pair's_order": {"agree": 0, "disagree": 0, "too_close_to_tell": 1}, "mean_difference": -0.02, "mean_absolute_difference_as_percent_of_the_mean_size": 2.4, "mean_absolute_difference_in_changes_between_members_as_percent_of_their_mean_size": null}, "r²SCAN+rVV10 against HSE06": {"on_each_member's_sign": {"agree": 2, "disagree": 0}, "on_each_pair's_order": {"agree": 0, "disagree": 0, "too_close_to_tell": 1}, "mean_difference": 0.0, "mean_absolute_difference_as_percent_of_the_mean_size": 6.0, "mean_absolute_difference_in_changes_between_members_as_percent_of_their_mean_size": null}, "rev-vdW-DF2 against HSE06": {"on_each_member's_sign": {"agree": 2, "disagree": 0}, "on_each_pair's_order": {"agree": 0, "disagree": 0, "too_close_to_tell": 1}, "mean_difference": 0.11, "mean_absolute_difference_as_percent_of_the_mean_size": 13.3, "mean_absolute_difference_in_changes_between_members_as_percent_of_their_mean_size": null}}}, {"quantity": "the (0/-1) level, in eV above the middle of each method's own gap", "methods_and_checks": ["Plane-wave DFT, of single defects or pairs in free-standing monolayers, in cells of 72 to 252 sites at Γ, with no spin–orbit coupling. Each charge's lowest shape and spin was searched for, and charged cells are corrected to a lone defect. HSE06, r²SCAN+rVV10 and rev-vdW-DF2 are relaxed on their own lattices. The screened hybrid, whose exact exchange follows the sheet's screening, is a single point on HSE06's structure. X_Y is X on a site of Y, v a vacancy, ad an adatom and i an interstitial. The levels missed their lab check, by about 15% of the gap against 12 that were measured on substrates, and ordered those no better than chance. HSE06's type of doping was right in 24 of 26 cases. No formation energy was checked against a measurement."], "members": [{"member": "v_Se–v_Se", "note": "HSE06's gap is 1.91 eV. At the charge 0 the same atoms were 0.3 eV lower as another defect, in HSE06, which isn't counted.", "HSE06": 0.58, "screened hybrid": 0.48, "r²SCAN+rVV10": 0.45, "rev-vdW-DF2": 0.35}, {"member": "Ge_Se–v_Se", "note": "HSE06's gap is 1.91 eV. At the charge 0 the same atoms were 0.2 eV lower as another defect, in HSE06, which isn't counted.", "HSE06": 0.41, "screened hybrid": 0.35, "r²SCAN+rVV10": 0.36, "rev-vdW-DF2": 0.14}], "agreement": {"margin": 0.1, "all methods": {"on_each_member's_sign": {"agree": 2, "disagree": 0}, "on_each_pair's_order": {"agree": 0, "disagree": 0, "too_close_to_tell": 1}}, "screened hybrid against HSE06": {"on_each_member's_sign": {"agree": 2, "disagree": 0}, "on_each_pair's_order": {"agree": 1, "disagree": 0}, "mean_difference": -0.08, "mean_absolute_difference_as_percent_of_the_mean_size": 16.2, "mean_absolute_difference_in_changes_between_members_as_percent_of_their_mean_size": 23.5}, "r²SCAN+rVV10 against HSE06": {"on_each_member's_sign": {"agree": 2, "disagree": 0}, "on_each_pair's_order": {"agree": 0, "disagree": 0, "too_close_to_tell": 1}, "mean_difference": -0.09, "mean_absolute_difference_as_percent_of_the_mean_size": 18.2, "mean_absolute_difference_in_changes_between_members_as_percent_of_their_mean_size": 47.1}, "rev-vdW-DF2 against HSE06": {"on_each_member's_sign": {"agree": 2, "disagree": 0}, "on_each_pair's_order": {"agree": 1, "disagree": 0}, "mean_difference": -0.25, "mean_absolute_difference_as_percent_of_the_mean_size": 50.5, "mean_absolute_difference_in_changes_between_members_as_percent_of_their_mean_size": 23.5}}}]}